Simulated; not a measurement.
{"formula": "Sr4Fe4O11", "space_group": "Pnnm", "property": "electric field gradients and quadrupole couplings", "method": {"name": "r²SCAN+U (U = 2.5 eV on Fe)", "program": "dft", "known_error": "In our tests on 74 crystals, none a known magnet or with a U, 83 quadrupole couplings lay typically 10% from the measured ones, but small ones can be far off, and in four salts with nearly degenerate d orbitals Fe's Mössbauer splittings were mostly 1.6 to 3 times too large."}, "notes": ["The gradients are for atoms at rest. Vzz is the tensor's principal value of largest size. A coupling is the size of eQVzz/h, for the isotope's tabulated quadrupole moment Q (Stone, IAEA, INDC(NDS)-0833, 2021). A site's number counts its element's sites in the structure's order.", "The gradients are those of the magnetic state, whose order, uneven filling of the orbitals or slight distortion can give a site a gradient or an asymmetry that the structure's symmetry forbids. Where it makes a site's atoms differ, the largest is given. An NQR line leaves out the hyperfine field of that order, which would split it.", "The remaining notes are on the crystal's structure and ground state.", "In our tests on oxides, the gap in r²SCAN with a U missed measured ones by 0.5 eV on average, and was about as often too wide as too narrow.", "r²SCAN+U can choose the wrong magnetic order, or give one to a crystal that really has none."], "caution": "Some of these results are doubtful; see the notes after them.", "structure": {"cell": {"a": 5.489, "b": 10.944, "c": 7.765}, "sites": [["Sr", "8h", 0.2354, 0.1274, 0.2574], ["Fe", "4g", 0.2395, 0.8672, 0], ["Fe", "4g", 0.2419, 0.3765, 0], ["O", "2a", 0, 0, 0], ["O", "2b", 0, 0, 0.5], ["O", "2c", 0, 0.5, 0], ["O", "4g", -0.0097, 0.2571, 0], ["O", "4g", 0.4768, 0.2404, 0], ["O", "8h", 0.2281, 0.3872, 0.2604]], "relaxed_in": "r²SCAN+U (U = 2.5 eV on Fe)", "starting_structure": "a calculated one from the Materials Project"}, "values": {"sites": {"Sr": {"Vzz_1e21_V_per_m2": 2.94, "asymmetry": 0.59, "isotope": "87Sr", "quadrupole_coupling_size_MHz": 21.7, "highest_NQR_line_MHz": 3.51}, "Fe1": {"Vzz_1e21_V_per_m2": -4.45, "asymmetry": 0.3}, "Fe2": {"Vzz_1e21_V_per_m2": -3.64, "asymmetry": 0.85}, "O1": {"Vzz_1e21_V_per_m2": 12.1, "asymmetry": 0.46, "Vzz_axis": "towards a neighbouring Fe", "isotope": "17O", "quadrupole_coupling_size_MHz": 7.51, "highest_NQR_line_MHz": 2.17}, "O2": {"Vzz_1e21_V_per_m2": 10.0, "asymmetry": 0.07, "Vzz_axis": "towards a neighbouring Fe", "isotope": "17O", "quadrupole_coupling_size_MHz": 6.22, "highest_NQR_line_MHz": 1.86}, "O3": {"Vzz_1e21_V_per_m2": 14.7, "asymmetry": 0.01, "Vzz_axis": "towards a neighbouring Fe", "isotope": "17O", "quadrupole_coupling_size_MHz": 9.09, "highest_NQR_line_MHz": 2.73}, "O4": {"Vzz_1e21_V_per_m2": 7.38, "asymmetry": 0.17, "Vzz_axis": "towards a neighbouring Fe", "isotope": "17O", "quadrupole_coupling_size_MHz": 4.57, "highest_NQR_line_MHz": 1.36}, "O5": {"Vzz_1e21_V_per_m2": 7.74, "asymmetry": 0.21, "Vzz_axis": "towards a neighbouring Fe", "isotope": "17O", "quadrupole_coupling_size_MHz": 4.79, "highest_NQR_line_MHz": 1.42}, "O6": {"Vzz_1e21_V_per_m2": 8.87, "asymmetry": 0.4, "Vzz_axis": "along c (towards a neighbouring Fe)", "isotope": "17O", "quadrupole_coupling_size_MHz": 5.49, "highest_NQR_line_MHz": 1.6}}}, "ground_state": {"method": "r²SCAN+U", "program": "dft", "energy_above_hull_meV_per_atom": 26, "magnetic_order": "antiferromagnetic"}, "notes_on_the_results": {"notes": ["By Löwdin's projections, O1's p orbital along the axis of Vzz holds 1.50 electrons, and the two across it 1.76 each on average; O2's p orbital along the axis of Vzz holds 1.54 electrons, and the two across it 1.75 each on average; O3's p orbital along the axis of Vzz holds 1.44 electrons, and the two across it 1.77 each on average. These counts move charge from anions to cations, so they compare only between sites with like neighbours, and to about 0.03 electron. In our tests such counts followed large changes of a gradient, but not always those of about 10%.", "Where the asymmetry is near 1, Vzz's sign and axis say little.", "The remaining notes are on the crystal's structure and ground state.", "The crystal lies 26 meV per atom above another structure of this formula, a measured one (COD 1521171) in space group Cmmm.", "The electrons with a U may settle in several states, and this is the lowest that a search found in this cell."]}, "run_times": {"this_property": ["r²SCAN+U single point with electric field gradients (38 atoms, 96 k-points, spin-polarised): 61 s on 16 vCPUs (AMD EPYC).", "r²SCAN+U single point (38 atoms, 96 k-points, spin-polarised): 2.0 min on 16 vCPUs (Intel Xeon).", "Together these used 49 vCPU-minutes."]}}